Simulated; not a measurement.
{"material": "amorphous SiO₂/largely crystalline HfO₂ with an oxide layer of 50% Lu and 50% V", "family": "dipole layers between amorphous silica and largely crystalline hafnia", "design": {"dopant": "V", "codopant": "Lu", "share": 50}, "added_cations_1e14_per_cm2": {"Lu": 3.63, "V": 3.63}, "method": "Learned potentials made this structure. NEP89 quenched the two films, and PET-MAD relaxed them, and then, with every mass set to 25 u, melted the middle of the stack at 5000 K, held it at 3200 K for 4.5 ps, cooled it to 1400 K in 9 ps and then to 100 K, and relaxed it. r²SCAN at 500 eV (PAW, Γ point, dipole correction) then relaxed it for up to 12 steps, towards 0.12 eV/Å. Atoms tagged 0 stayed where the potentials put them, and those tagged 2 moved as one body. The undoped stacks' and crystalline oxides' values were calculated beforehand in the DFT code, with the same PAW files. A threshold shift is the vacuum step of a blank, which is the same stack with a layer of HfO₂, less this stack's.", "check_against_measurements": "This method missed its check: for six elements, differences between mean shifts were 0.32 V off, where 0.25 was allowed and predicting no change gives 0.44. That supports a large change's direction, and not its size. The other quantities are unchecked. No measured shift was compared for Lu. No measured shift was compared for V.", "limits": "There is no silicon channel, gate metal or fixed charge, and the layer was put at the interface by hand. The potentials have no explicit long-range electrostatics. PET-MAD's energies favour large dipoles more than r²SCAN's do, so it probably exaggerates differences between layers. The slab's free faces can set its gap. The melt's height is fixed by an assumed volume for each oxide, which the added thickness mostly repeats.", "note": "This is one small glass. Its step scatters from glass to glass by 0.6 to 1.2 V, depending on the layer, so only the mean of many is a prediction. A state's shares are as the DFT code divides it among the atoms, and another division would give other shares.", "zero_of_the_shifts": "The blank only adds HfO₂ to HfO₂, which should shift nothing, yet its vacuum step lies 0.26 ± 0.05 V from that of the stack with no layer, for an unknown cause. So the zero of these shifts is unsure by about that much, and those from the blank were mostly more negative than the measured ones. This layer's mean shift is negative from the blank and positive from the stack with no layer, so the calculation doesn't show which way it moves a threshold.", "threshold_shift_of_all_cells_V": {"mean": -0.132, "standard_error": 0.076, "cells": 128, "mean_from_the_stack_with_no_layer": 0.132}, "r2SCAN": {"vacuum_step_hafnia_less_silica_eV": -1.687, "slab_gap_eV": 1.897, "highest_filled_state_shares": {"O": 0.94, "Si": 0.02, "Hf": 0.0, "V": 0.0, "Lu": 0.04}, "lowest_empty_state_shares": {"O": 0.26, "Si": 0.0, "Hf": 0.02, "V": 0.72, "Lu": 0.0}, "threshold_shift_V": -0.316, "largest_force_left_eV_per_angstrom": 0.095, "dopants": {"Lu": {"effective_coordination_number": 5.5, "oxygen_bond_angstrom": 2.251, "share_of_its_oxygens_on_Si": 0.58, "share_of_its_oxygens_on_Hf": 0.68}, "V": {"effective_coordination_number": 3.82, "oxygen_bond_angstrom": 1.734, "share_of_its_oxygens_on_Si": 0.13, "share_of_its_oxygens_on_Hf": 0.73}}, "Si_O_Si_bridges": 42, "oxygens_on_one_Si": 12, "O_O_bonds": 0}, "structure_from_the_learned_potentials": {"cell_angstrom": [10.5, 10.5, 30.0], "elements": "O O Si O Si Si Si O O O O Si O O O O O O O Si O Si O Si O Si Si O O Si O Si O O O O O Si O O Si O Si Si O O Si O O O O Si Si O O O Si O Si O O O O O O O O Si O Si Si O Hf O O Hf O Hf O O Hf O Hf O O O O O Hf Hf O O Hf O O O O Hf O O Hf O O O O O O O Hf Hf O O O O Hf O Hf O Hf Hf O O Hf Hf Hf O O Hf O O Hf O Hf O O O O Hf O Hf O O O O O O V O V O V O Lu O O Lu O Lu O O V O O O O Lu O O", "tags": "011100011011011010010101011011011011110001000101111110110001100010011101221111111222212112211211212112111122122121222221122211212222211122112121111111111111111111111111", "positions_angstrom": [[1.367, 3.552, 9.154], [1.063, 5.014, 11.589], [6.969, 4.775, 9.743], [6.91, 4.34, 13.385], [2.68, 0.043, 7.359], [1.785, 3.06, 7.658], [7.221, 2.867, 6.043], [8.492, 10.401, 14.081], [8.668, 1.028, 10.328], [1.906, 1.447, 7.591], [6.63, 10.396, 11.57], [3.788, 8.009, 12.438], [5.672, 4.278, 8.746], [7.632, 8.582, 15.831], [4.992, 9.007, 12.935], [3.459, 10.0, 8.705], [3.827, 3.462, 13.427], [0.466, 3.497, 6.733], [2.461, 7.602, 8.685], [1.612, 10.097, 13.22], [6.526, 1.433, 5.642], [3.56, 5.099, 13.967], [8.234, 2.994, 7.395], [7.831, 10.189, 10.549], [9.153, 5.465, 6.665], [7.446, 5.595, 12.546], [8.879, 1.52, 14.061], [6.089, 9.77, 6.876], [7.437, 6.871, 13.639], [5.444, 0.071, 12.636], [8.081, 5.749, 8.984], [10.443, 8.909, 10.919], [2.511, 8.779, 13.039], [5.876, 3.805, 6.256], [0.86, 9.834, 14.625], [0.284, 7.353, 11.095], [6.564, 5.63, 11.103], [1.152, 3.612, 10.758], [10.291, 7.312, 7.978], [7.688, 7.738, 7.453], [4.943, 3.433, 7.566], [10.291, 1.843, 14.72], [8.811, 6.591, 7.786], [9.366, 3.856, 6.513], [3.839, 0.305, 6.211], [3.777, 8.172, 10.823], [5.399, 0.698, 6.608], [2.415, 2.786, 11.338], [10.263, 2.88, 10.998], [8.987, 5.456, 11.971], [3.74, 6.436, 12.959], [10.467, 6.127, 12.14], [8.733, 2.452, 11.08], [5.242, 8.067, 8.666], [7.691, 3.437, 10.338], [10.491, 6.825, 13.58], [3.756, 8.474, 9.237], [8.5, 3.417, 5.123], [6.584, 8.789, 8.043], [5.836, 0.772, 14.029], [8.824, 9.021, 11.112], [1.533, 9.385, 7.062], [3.312, 3.668, 7.356], [7.314, 9.8, 9.092], [4.424, 1.176, 11.97], [0.505, 9.265, 9.455], [5.182, 1.82, 7.798], [1.093, 9.373, 16.17], [8.447, 2.17, 12.652], [3.249, 2.149, 12.542], [1.046, 8.33, 8.241], [0.509, 9.971, 12.032], [8.387, 9.597, 23.342], [4.889, 0.532, 24.87], [5.603, 1.236, 16.639], [5.036, 1.252, 18.485], [4.264, 9.651, 18.296], [4.84, 5.308, 19.03], [10.188, 5.202, 19.319], [7.202, 9.151, 19.049], [1.363, 0.551, 19.379], [10.135, 5.465, 23.061], [1.383, 4.346, 23.346], [3.137, 0.209, 23.058], [3.136, 5.456, 23.052], [1.216, 4.253, 21.275], [10.137, 0.214, 23.05], [8.687, 1.649, 20.914], [10.183, 3.07, 20.441], [6.637, 6.932, 24.443], [1.385, 0.531, 24.871], [4.853, 6.765, 17.498], [6.933, 0.047, 15.625], [1.382, 2.973, 24.82], [2.059, 5.052, 14.626], [8.623, 4.353, 21.261], [4.882, 2.974, 24.824], [8.35, 4.865, 17.832], [3.135, 2.93, 22.864], [7.824, 2.025, 15.258], [6.893, 3.26, 20.345], [8.384, 5.785, 24.877], [1.447, 5.821, 17.297], [2.509, 8.571, 16.325], [3.192, 1.555, 19.334], [6.539, 1.177, 19.8], [10.136, 8.188, 22.864], [6.636, 8.186, 22.86], [6.555, 8.1, 20.682], [10.137, 6.935, 24.449], [4.886, 5.783, 24.866], [4.92, 6.872, 20.349], [10.137, 2.938, 22.863], [8.423, 0.197, 17.059], [3.137, 6.93, 24.439], [3.136, 8.182, 22.855], [10.138, 1.681, 24.444], [6.638, 0.213, 23.053], [6.637, 1.679, 24.448], [2.937, 3.194, 20.68], [2.984, 4.682, 19.356], [8.388, 0.531, 24.87], [1.386, 9.596, 23.342], [3.137, 1.679, 24.448], [9.896, 6.181, 21.057], [10.485, 7.731, 18.718], [8.386, 8.226, 24.816], [3.191, 8.17, 20.746], [4.886, 8.224, 24.814], [8.388, 2.973, 24.818], [4.886, 4.341, 23.345], [6.637, 5.461, 23.054], [8.387, 4.348, 23.348], [1.374, 6.826, 20.73], [0.327, 2.206, 18.727], [9.677, 10.256, 19.294], [1.388, 8.225, 24.815], [4.888, 9.595, 23.342], [4.902, 3.954, 21.136], [8.755, 8.712, 17.683], [1.388, 5.784, 24.872], [1.841, 9.619, 20.779], [6.631, 2.934, 22.867], [8.056, 9.618, 21.296], [6.853, 5.09, 19.359], [1.26, 1.794, 20.954], [4.078, 8.405, 17.158], [10.254, 8.445, 16.249], [1.152, 4.552, 16.13], [4.762, 5.216, 15.035], [8.208, 0.235, 20.051], [5.148, 8.833, 15.959], [9.146, 8.309, 14.246], [4.864, 9.287, 21.21], [8.389, 3.093, 18.853], [6.419, 6.648, 15.74], [2.32, 1.048, 13.326], [6.064, 3.302, 14.897], [2.706, 7.595, 18.799], [8.065, 6.821, 17.511], [1.233, 6.645, 18.878], [1.034, 0.082, 17.258], [9.92, 4.204, 16.499], [6.994, 4.631, 16.396], [8.252, 7.085, 20.827], [9.85, 1.87, 16.814], [5.315, 3.211, 18.755], [1.869, 3.219, 16.614]]}, "structure_after_r2SCAN": {"cell_angstrom": [10.5, 10.5, 30.0], "elements": "O O Si O Si Si Si O O O O Si O O O O O O O Si O Si O Si O Si Si O O Si O Si O O O O O Si O O Si O Si Si O O Si O O O O Si Si O O O Si O Si O O O O O O O O Si O Si Si O Hf O O Hf O Hf O O Hf O Hf O O O O O Hf Hf O O Hf O O O O Hf O O Hf O O O O O O O Hf Hf O O O O Hf O Hf O Hf Hf O O Hf Hf Hf O O Hf O O Hf O Hf O O O O Hf O Hf O O O O O O V O V O V O Lu O O Lu O Lu O O V O O O O Lu O O", "tags": "011100011011011010010101011011011011110001000101111110110001100010011101221111111222212112211211212112111122122121222221122211212222211122112121111111111111111111111111", "positions_angstrom": [[1.367, 3.552, 9.154], [1.055, 5.028, 11.55], [6.952, 4.784, 9.713], [6.898, 4.316, 13.293], [2.68, 0.043, 7.359], [1.785, 3.06, 7.658], [7.221, 2.867, 6.043], [8.404, 10.356, 13.966], [8.698, 1.042, 10.244], [1.906, 1.447, 7.591], [6.625, 10.466, 11.502], [3.798, 8.015, 12.419], [5.672, 4.278, 8.746], [7.534, 8.513, 15.688], [5.023, 9.018, 12.863], [3.459, 10.0, 8.705], [3.839, 3.433, 13.311], [0.466, 3.497, 6.733], [2.461, 7.602, 8.685], [1.623, 10.096, 13.198], [6.526, 1.433, 5.642], [3.526, 5.061, 13.86], [8.234, 2.994, 7.395], [7.849, 10.22, 10.522], [9.153, 5.465, 6.665], [7.42, 5.577, 12.464], [8.806, 1.466, 13.95], [6.089, 9.77, 6.876], [7.38, 6.846, 13.537], [5.415, 0.092, 12.535], [8.081, 5.749, 8.984], [10.453, 8.936, 10.919], [2.538, 8.784, 13.051], [5.876, 3.805, 6.256], [0.777, 9.787, 14.531], [0.268, 7.384, 11.141], [6.522, 5.646, 11.052], [1.114, 3.616, 10.743], [10.291, 7.312, 7.978], [7.688, 7.738, 7.453], [4.943, 3.433, 7.566], [10.23, 1.782, 14.577], [8.811, 6.591, 7.786], [9.366, 3.856, 6.513], [3.839, 0.305, 6.211], [3.758, 8.181, 10.814], [5.399, 0.698, 6.608], [2.319, 2.731, 11.338], [10.207, 2.935, 10.986], [8.96, 5.462, 11.886], [3.747, 6.434, 12.908], [10.443, 6.108, 12.118], [8.697, 2.456, 11.015], [5.242, 8.067, 8.666], [7.646, 3.435, 10.298], [10.433, 6.728, 13.592], [3.756, 8.474, 9.237], [8.5, 3.417, 5.123], [6.584, 8.789, 8.043], [5.779, 0.83, 13.915], [8.838, 9.074, 11.144], [1.533, 9.385, 7.062], [3.312, 3.668, 7.356], [7.314, 9.8, 9.092], [4.35, 1.13, 11.843], [0.505, 9.265, 9.455], [5.182, 1.82, 7.798], [0.992, 9.259, 16.048], [8.355, 2.135, 12.564], [3.218, 2.107, 12.489], [1.046, 8.33, 8.241], [0.577, 10.019, 11.964], [8.205, 9.437, 23.129], [4.707, 0.372, 24.656], [5.484, 1.119, 16.494], [4.872, 1.121, 18.31], [4.099, 9.536, 18.145], [4.683, 5.187, 18.813], [10.039, 5.056, 19.118], [7.043, 9.022, 18.845], [1.232, 0.418, 19.227], [9.952, 5.305, 22.848], [1.2, 4.186, 23.133], [2.955, 0.049, 22.845], [2.953, 5.296, 22.838], [1.039, 4.119, 21.066], [9.955, 0.054, 22.837], [8.502, 1.503, 20.707], [10.015, 2.918, 20.257], [6.454, 6.772, 24.23], [1.202, 0.371, 24.658], [4.766, 6.686, 17.328], [6.842, -0.025, 15.504], [1.2, 2.813, 24.607], [2.011, 4.971, 14.466], [8.449, 4.214, 21.051], [4.699, 2.814, 24.611], [8.236, 4.757, 17.675], [2.952, 2.77, 22.651], [7.774, 1.956, 15.173], [6.724, 3.128, 20.123], [8.202, 5.625, 24.664], [1.321, 5.676, 17.098], [2.391, 8.428, 16.17], [3.038, 1.434, 19.182], [6.377, 1.044, 19.597], [9.953, 8.028, 22.65], [6.453, 8.026, 22.647], [6.394, 7.958, 20.475], [9.954, 6.775, 24.236], [4.704, 5.623, 24.652], [4.769, 6.717, 20.161], [9.955, 2.778, 22.65], [8.303, 0.105, 16.95], [2.954, 6.77, 24.226], [2.954, 8.022, 22.642], [9.955, 1.521, 24.231], [6.455, 0.053, 22.84], [6.455, 1.519, 24.235], [2.764, 3.073, 20.47], [2.822, 4.574, 19.153], [8.205, 0.371, 24.657], [1.204, 9.436, 23.129], [2.954, 1.519, 24.235], [9.746, 6.043, 20.849], [10.357, 7.558, 18.526], [8.203, 8.066, 24.603], [3.04, 8.005, 20.546], [4.703, 8.064, 24.6], [8.206, 2.813, 24.605], [4.703, 4.181, 23.132], [6.455, 5.301, 22.841], [8.204, 4.188, 23.135], [1.232, 6.672, 20.542], [0.213, 2.091, 18.561], [9.536, 10.083, 19.148], [1.206, 8.065, 24.602], [4.705, 9.435, 23.129], [4.724, 3.805, 20.931], [8.64, 8.59, 17.534], [1.206, 5.624, 24.659], [1.693, 9.455, 20.58], [6.449, 2.774, 22.654], [7.857, 9.487, 21.092], [6.69, 4.957, 19.162], [1.078, 1.643, 20.797], [3.968, 8.304, 16.981], [10.141, 8.357, 16.108], [1.027, 4.429, 15.914], [4.702, 5.141, 14.951], [8.044, 0.09, 19.838], [5.036, 8.782, 15.806], [9.064, 8.263, 14.118], [4.698, 9.14, 21.002], [8.246, 2.956, 18.653], [6.359, 6.552, 15.618], [2.351, 1.033, 13.368], [5.989, 3.213, 14.734], [2.578, 7.422, 18.601], [7.939, 6.708, 17.338], [1.116, 6.474, 18.687], [0.938, -0.047, 17.142], [9.807, 4.101, 16.32], [6.9, 4.518, 16.244], [8.11, 6.96, 20.589], [9.736, 1.779, 16.675], [5.148, 3.087, 18.546], [1.744, 3.101, 16.413]]}, "run_times": ["melt and quench of 2 cells with the learned potential PET-MAD, 64 runs (168 atoms): 2,407 to 5,410 s each on 4 vCPUs (AMD EPYC, Intel Xeon).", "r²SCAN relaxation, 128 runs (168 atoms): 108 to 1,601 s each on 16 vCPUs (AMD EPYC, Intel Xeon).", "HSE06 single point, 4 runs (168 atoms): 664 to 1,218 s each on 16 vCPUs (AMD EPYC, Intel Xeon)."]}